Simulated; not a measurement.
{"formula": "Ti6C5", "space_group": "C2/m", "property": "electric field gradients and quadrupole couplings", "method": {"name": "r²SCAN", "program": "dft", "known_error": "In our tests on 74 crystals, 83 quadrupole couplings of various elements lay typically 10% from the measured ones, and within 25% four times in five, though small ones can be far off."}, "notes": ["The gradients are for atoms at rest. Vzz is the tensor's principal value of largest size. A coupling is the size of eQVzz/h, for the isotope's tabulated quadrupole moment Q (Stone, IAEA, INDC(NDS)-0833, 2021). A site's number counts its element's sites in the structure's order.", "At C1, C2 and C3, a coarser mesh of k-points may change the gradient by up to a quarter, or by 0.04 × 10²¹ V/m² where it is small."], "values": {"sites": {"Ti1": {"Vzz_1e21_V_per_m2": 3.65, "asymmetry": 0.16, "Vzz_axis": "towards a neighbouring C", "isotope": "49Ti", "quadrupole_coupling_size_MHz": 21.8, "highest_NQR_line_MHz": 4.66}, "Ti2": {"Vzz_1e21_V_per_m2": 3.97, "asymmetry": 0.09, "Vzz_axis": "towards a neighbouring C", "isotope": "49Ti", "quadrupole_coupling_size_MHz": 23.7, "highest_NQR_line_MHz": 5.07}, "C1": {"Vzz_1e21_V_per_m2": -1.08, "asymmetry": 0.38}, "C2": {"Vzz_1e21_V_per_m2": 0.69, "asymmetry": 0.35}, "C3": {"Vzz_1e21_V_per_m2": -0.28, "asymmetry": 0.4}}}, "structure": {"cell": {"a": 5.316, "b": 9.181, "c": 5.313, "beta": 109.61}, "sites": [["Ti", "4i", 0.2369, 0, 0.7637], ["Ti", "8j", 0.2389, 0.1755, 0.2455], ["C", "2a", 0, 0, 0], ["C", "4g", 0, 0.3333, 0], ["C", "4h", 0, 0.1667, 0.5]], "relaxed_in": "r²SCAN", "starting_structure": "a calculated one, made by putting other elements into a structure from the Materials Project or the Crystallography Open Database and relaxing it with the learned potential PET-OMat"}, "ground_state": {"method": "r²SCAN", "program": "dft", "energy_above_hull_meV_per_atom": 0, "magnetic_order": "none"}, "run_times": {"this_property": ["r²SCAN single point with electric field gradients, 2 runs (11 atoms): 8 s (768 k-points) and 16 s (12×12×12 k-mesh) on 16 vCPUs (AMD EPYC)."]}}